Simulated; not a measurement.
{"formula": "C20H14F4O4", "space_group": "P-1", "property": "orbital make-up of the electronic states", "method": {"name": "r²SCAN+rVV10, with Löwdin's projections of the states", "program": "our DFT code", "known_error": "In our tests on 61 crystals, our DFT code and VASP agreed within 0.05 eV on a centre and 1 point on a share nine times in ten, but another choice of orbitals often changes a share by 10 to 60% of itself, and typically moves a centre by 0.1 eV, or by 0.3 for an early metal's d and 0.7 for a metal's p."}, "notes": ["Our DFT code projects the states on free atoms' orbitals, made orthogonal by Löwdin's method, and our own script averages over energy, so counts and shares are approximate.", "A shell's centre is the mean energy of the middle 80% of its filled states, over all its element's atoms, and its marks are the means around their 10% and 90% points. Its count includes its share of the bonds, so a formally empty shell has one too.", "What a shell has below the lowest energy that is counted, as in the 2s bands of N, O and F, is left out, so its count can be short.", "Energies are from the valence-band top, and states are counted down to −12 eV. A shell may have gaps between its marks, so its centre is a mean and needn't be a level. Weight in a distant band can pull a mark far out, and the centre too.", "The shares of the highest filled and the lowest empty state are means over any states that are degenerate with them. Those within 0.3 eV can differ, since a flatter band nearby can outweigh that state.", "The rest of the states lies in shells that aren't named, such as most elements' outer s, or in no orbital, as between the atoms.", "The remaining notes are on the crystal's structure and ground state.", "In a crystal of molecules, the gap in r²SCAN+rVV10 was typically 35 to 45% narrower than by G₀W₀ in our tests."], "values": {"filled_shells": {"C 2p": {"electrons_per_atom": 2.6, "centre_eV": -4.79, "lower_mark_eV": -9.0, "upper_mark_eV": -0.5}, "H 1s": {"electrons_per_atom": 0.7, "centre_eV": -5.52, "lower_mark_eV": -9.1, "upper_mark_eV": -2.7}, "O 2p": {"electrons_per_atom": 4.4, "centre_eV": -3.73, "lower_mark_eV": -7.7, "upper_mark_eV": -1.0}, "F 2p": {"electrons_per_atom": 5.3, "centre_eV": -5.58, "lower_mark_eV": -9.0, "upper_mark_eV": -2.8}}, "shares_within_0.3_eV_of_the_valence_band_top_percent": {"C 2p": 85, "F 2p": 11, "O 2p": 2, "H 1s": 1, "the rest": 1}, "shares_within_0.3_eV_of_the_conduction_band_bottom_percent": {"C 2p": 77, "O 2p": 20, "H 1s": 1, "the rest": 2}, "shares_of_the_highest_filled_state_percent": {"C 2p": 87, "F 2p": 11, "O 2p": 1, "the rest": 1}, "shares_of_the_lowest_empty_state_percent": {"C 2p": 77, "O 2p": 20, "H 1s": 1, "the rest": 2}}, "structure": {"cell": {"a": 3.893, "b": 10.479, "c": 10.239, "alpha": 79.1, "beta": 84.4, "gamma": 93.12}, "sites": [["C", "2i", 0.0023, 0.3324, 0.0957], ["C", "2i", 0.0161, 0.8824, 0.2803], ["C", "2i", 0.0475, 0.7552, 0.261], ["C", "2i", 0.0768, 0.4395, 0.9989], ["C", "2i", 0.1028, 0.3457, 0.6402], ["C", "2i", 0.1624, 0.0944, 0.6028], ["C", "2i", 0.1627, 0.2111, 0.0831], ["C", "2i", 0.1902, 0.9903, 0.1736], ["C", "2i", 0.3043, 0.2005, 0.5074], ["C", "2i", 0.2812, 0.3282, 0.5221], ["H", "2i", 0.1885, 0.7356, 0.1714], ["H", "2i", 0.1939, -0.0035, 0.587], ["H", "2i", 0.1809, 0.6689, 0.817], ["H", "2i", 0.1736, 0.9675, 0.0747], ["H", "2i", 0.2607, 0.4336, 0.9136], ["H", "2i", 0.3974, 0.4086, 0.4458], ["H", "2i", 0.465, 1.0044, 0.1851], ["O", "2i", 0.0348, 0.1108, 0.1814], ["O", "2i", 0.3839, 0.1995, 0.9945], ["F", "2i", 0.0768, 0.4691, 0.6603], ["F", "2i", 0.476, 0.1794, 0.3931]], "relaxed_in": "r²SCAN+rVV10", "starting_structure": "a measured one from the Crystallography Open Database"}, "ground_state": {"method": "r²SCAN+rVV10", "program": "our DFT code", "energy_above_hull_meV_per_atom": 294, "magnetic_order": "none"}, "notes_on_the_results": {"notes": ["The remaining notes are on the crystal's structure and ground state.", "Its volume ends 8% smaller than in the measured structure from which it began. The calculation leaves out thermal and zero-point expansion."]}, "run_times": {"this_property": ["Our DFT code, r²SCAN+rVV10 single point with density of states (42 atoms, 63 k-points, 504-point k-mesh for the density of states): 95 s on 16 vCPUs (AMD EPYC)."]}}